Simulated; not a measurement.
{"formula": "Hf3MnFe8", "space_group": "R3m", "property": "Bader charges", "method": {"name": "r²SCAN, with Bader's analysis of the density", "program": "our DFT code", "known_error": "In our tests on over 100 crystals, our DFT code's and VASP's mean charges of an element differed by 0.01 e in the median, and by about 0.3 e at most, in perchlorates, where our DFT code's match a calculation with all the electrons."}, "notes": ["Sites are numbered by element in the order of the structure's list, and are given only where an element's atoms differ by 0.05 e or more.", "A Bader charge is not an oxidation state: in a salt it's usually smaller, and in an alloy it also counts how the atoms share the space.", "Our own script averages the atoms' charges, and gives any maximum of the density on a bond between two like atoms of a non-metal or metalloid to those atoms.", "Electrons between the atoms, as in an electride, count as an atom's unless the density has a maximum there.", "The values leave out spin–orbit coupling.", "The remaining notes are on the crystal's structure and ground state.", "r²SCAN can give a metal moments that are too large, or that the real one lacks, and can choose the wrong order."], "structure": {"cell": {"a": 4.917, "c": 24.103}, "sites": [["Hf", "3a", 0, 0, 0], ["Hf", "3a", 0, 0, 0.1282], ["Hf", "3a", 0, 0, 0.5077], ["Mn", "3a", 0, 0, 0.629], ["Fe", "3a", 0, 0, 0.3156], ["Fe", "3a", 0, 0, 0.8157], ["Fe", "9b", 0.1673, 0.8327, 0.3985], ["Fe", "9b", 0.1672, 0.8328, 0.8996]], "relaxed_in": "r²SCAN", "starting_structure": "a calculated one, made by putting other elements into a structure from the Materials Project or the Crystallography Open Database and relaxing it with the learned potential PET-OMat"}, "values": {"mean_charges_e": {"Hf": 1.36, "Mn": 0.28, "Fe": -0.55}, "charges_of_unlike_sites_e": {"Hf1": 1.41, "Hf2": 1.31, "Hf3": 1.36, "Fe1": -0.43, "Fe2": -0.63, "Fe3": -0.56, "Fe4": -0.54}, "mean_basin_volumes_Å3": {"Hf": 14.1, "Mn": 13.7, "Fe": 14.0}}, "ground_state": {"method": "r²SCAN", "program": "our DFT code", "energy_above_hull_meV_per_atom": 0, "magnetic_order": "ferrimagnetic"}, "run_times": {"this_property": ["Our DFT code, r²SCAN single point with Bader charges (12 atoms, 500 k-points, spin-polarised): 80 s on 16 vCPUs (Intel Xeon)."]}}